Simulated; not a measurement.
{"material": "amorphous Al₈₀B₂₀ oxynitride with 13% N", "family": "silicate glasses and oxynitrides", "design": {"base": "Al", "second": "B", "second_percent": 20, "third": null, "third_percent": 0, "fourth": null, "fourth_percent": 0, "nitrogen": 13}, "nominal_atomic_percent": {"Al": 33.22, "B": 8.3, "N": 7.6, "O": 50.88}, "method": "One cell of this glass, which learned potentials quenched from the melt and DFT then relaxed. One cell's values scatter about the glass's. Springs kept the hot anions from pairing. So fast a quench leaves more disorder than a real glass has, and the composition may really crystallise or unmix. VASP then calculated the cells in r²SCAN+rVV10 at one k-point, without spin. A cell counts as relaxed if no force is over 0.15 eV/Å. A learned potential proposes how the ions follow a strain or a field, and directions in which it slides are pinned. That can leave one cell's modulus a fifth too high. The moduli are Voigt's averages, an upper bound. Neighbours are counted within 1.32 times the cation's usual distance to its three nearest anions, and their means are over the cations. The mean bond length averages each kind of bond's median. The formation energy is from the elements' crystals and molecules, whose runs had their own cutoff and k-meshes, with no correction. The electrons' responses are plain r²SCAN's. The spectrum is of independent electrons on a finer mesh, with the empty bands raised by HSE06's shift. Tauc's line is fitted where α is 30,000 to 200,000 per cm, and no gap is given where it ends well below the cells' lowest transitions. The index is at 633 nm, from ε∞ in a finite field, with that spectrum's dispersion.", "check_against_measurements": {"summary": "Against measurements on dense films and bulk glasses of oxides and oxynitrides, this method's mean error, and its root-mean-square error in a change, were: density 1% low and 5% (45 cases); Young's modulus 18% low and 21% (29 cases); index 1% high and 3% (34 cases); dielectric constant κ 3% low and 37% (76 cases); Tauc gap 13% low and 23% (31 cases, and 1 with no value). Over amorphous materials of all sorts, they were 1% high and 2% for 50 bond lengths, and 1% high and 13% for 53 coordination numbers. No formation energy or thermal conductivity was compared.", "properties": {"density": {"bar": "met", "least_change_taken_as_resolved": "12%"}, "Young's modulus": {"bar": "missed, with an error in a change of 21% (23% among films), against a bar of 11% and 64% for predicting no change", "least_change_taken_as_resolved": "26%"}, "refractive index": {"bar": "missed, with an error in a change of 4.1% among films, against a bar of 3.5% and 19% for predicting no change", "least_change_taken_as_resolved": "7%"}, "dielectric constant κ": {"bar": "missed, with an error in a change of 37% (45% among films), against a bar of 15% and 90% for predicting no change", "least_change_taken_as_resolved": "57%"}, "Tauc gap": {"bar": "missed, with an error in a change of 23%, against a bar of 9% and 39% for predicting no change", "least_change_taken_as_resolved": "26%"}, "mean bond length": {"bar": "missed, with an error in a change of 2.7% among films, against a bar of 2% and 22% for predicting no change", "least_change_taken_as_resolved": "4%"}, "mean coordination number": {"bar": "missed, with an error in a change of 13% (15% among films), against a bar of 10% and 69% for predicting no change", "least_change_taken_as_resolved": "17%"}}}, "atoms_in_the_cell": {"Al": 34, "B": 8, "N": 8, "O": 51}, "density_g_per_cm3": 2.996, "youngs_modulus_gpa": 154.649, "mean_coordination": 4.214, "mean_bond_length_angstrom": 1.766, "formation_energy_ev_per_atom": -2.813, "bulk_modulus_gpa": 116.268, "shear_modulus_gpa": 60.489, "failures": [], "structure_from_the_learned_potential": {"cubic_cell_side_angstrom": 10.214, "positions_angstrom": {"Al": [[6.455, 8.301, 0.842], [7.904, 3.617, 7.993], [5.345, 2.796, 8.183], [7.778, 3.978, 0.934], [7.518, 9.536, 5.119], [6.404, 6.705, 5.157], [5.824, 5.924, 7.64], [4.379, 9.085, 4.528], [5.855, 5.778, 2.385], [8.509, 6.985, 2.808], [3.352, 6.195, 5.242], [8.966, 2.287, 3.129], [6.519, 3.543, 4.554], [1.603, 8.718, 0.059], [5.085, 3.153, 0.747], [0.852, 5.587, 7.245], [10.169, 4.901, 1.983], [1.57, 4.186, 10.01], [9.274, 6.375, 9.667], [3.837, 6.44, 0.306], [2.403, 1.387, 5.897], [4.755, 0.355, 9.769], [3.128, 4.579, 2.38], [10.151, 1.498, 0.833], [9.354, 3.8, 5.716], [6.817, 0.464, 7.707], [9.197, 9.088, 0.39], [3.63, 9.191, 1.571], [4.048, 1.66, 3.355], [3.288, 7.224, 8.018], [2.476, 1.462, 9.537], [1.61, 3.502, 4.273], [8.905, 6.887, 6.234], [0.758, 8.014, 2.865]], "B": [[8.99, 9.469, 7.412], [0.732, 0.595, 7.336], [7.131, 0.994, 0.599], [9.161, 10.017, 2.906], [5.241, 1.388, 5.715], [4.212, 9.785, 7.056], [0.293, 9.318, 5.458], [1.03, 2.989, 7.427]], "N": [[3.084, 10.061, 0.013], [6.189, 10.147, 0.579], [9.262, 8.737, 2.303], [1.662, 1.62, 7.851], [4.314, 2.209, 9.558], [4.132, 0.29, 5.788], [9.165, 8.888, 6.087], [0.979, 0.212, 6.013]], "O": [[9.338, 3.071, 1.479], [1.441, 4.044, 2.511], [8.123, 6.924, 4.555], [7.233, 6.584, 6.827], [6.063, 8.511, 4.907], [10.036, 5.423, 5.797], [4.696, 6.48, 8.833], [4.119, 2.995, 2.214], [6.151, 4.321, 8.135], [0.512, 10.151, 0.245], [2.552, 1.96, 4.184], [7.615, 3.736, 5.992], [8.213, 0.253, 3.799], [6.044, 5.222, 4.069], [9.679, 3.083, 7.323], [7.472, 3.084, 3.22], [7.895, 7.73, 10.196], [4.852, 2.392, 6.617], [5.146, 10.155, 8.052], [6.049, 4.639, 1.026], [10.004, 3.124, 4.265], [8.408, 5.396, 1.89], [0.122, 6.406, 2.927], [0.358, 5.307, 0.304], [1.564, 3.182, 6.085], [3.48, 7.661, 4.356], [7.044, 2.053, 8.317], [6.722, 7.319, 2.337], [0.801, 8.612, 4.461], [2.934, 4.778, 4.275], [2.5, 7.28, 9.57], [1.344, 2.475, 0.22], [6.77, 2.341, 0.739], [9.987, 0.905, 2.583], [9.883, 0.079, 8.038], [0.077, 7.827, 10.059], [4.895, 6.206, 6.149], [4.186, 10.102, 3.006], [7.79, 9.325, 8.016], [2.095, 8.358, 1.807], [1.395, 4.179, 8.233], [4.71, 7.992, 0.783], [8.468, 0.675, 0.455], [2.365, 6.324, 6.785], [9.737, 6.538, 7.91], [8.322, 4.604, 9.466], [5.396, 2.064, 4.43], [3.421, 8.76, 7.286], [4.135, 5.999, 2.119], [6.647, 0.678, 5.974], [3.138, 4.713, 0.39]]}}, "structure_relaxed_by_dft": {"cubic_cell_side_angstrom": 10.23, "positions_angstrom": {"Al": [[6.482, 8.316, 0.839], [7.909, 3.618, 7.995], [5.347, 2.802, 8.2], [7.803, 3.995, 0.907], [7.512, 9.529, 5.129], [6.41, 6.709, 5.158], [5.832, 5.932, 7.648], [4.366, 9.095, 4.538], [5.885, 5.778, 2.387], [8.525, 7.003, 2.809], [3.353, 6.203, 5.251], [8.988, 2.313, 3.127], [6.527, 3.539, 4.574], [1.622, 8.745, 0.056], [5.119, 3.142, 0.758], [0.849, 5.597, 7.25], [10.184, 4.918, 1.991], [1.559, 4.213, 10.027], [9.297, 6.409, 9.665], [3.854, 6.457, 0.309], [2.391, 1.393, 5.903], [4.772, 0.355, 9.796], [3.139, 4.592, 2.371], [10.171, 1.511, 0.836], [9.369, 3.802, 5.723], [6.816, 0.46, 7.724], [9.234, 9.118, 0.376], [3.64, 9.193, 1.584], [4.054, 1.666, 3.354], [3.288, 7.231, 8.033], [2.48, 1.461, 9.576], [1.622, 3.509, 4.277], [8.915, 6.893, 6.233], [0.766, 8.034, 2.875]], "B": [[9.002, 9.463, 7.444], [0.735, 0.585, 7.361], [7.168, 0.998, 0.586], [9.168, 10.021, 2.906], [5.242, 1.382, 5.728], [4.2, 9.803, 7.074], [0.269, 9.343, 5.475], [1.04, 2.983, 7.445]], "N": [[3.103, 10.084, 0.035], [6.228, 10.165, 0.567], [9.284, 8.75, 2.286], [1.668, 1.615, 7.874], [4.324, 2.21, 9.593], [4.127, 0.287, 5.801], [9.164, 8.899, 6.113], [0.959, 0.23, 6.021]], "O": [[9.355, 3.088, 1.48], [1.445, 4.063, 2.51], [8.132, 6.947, 4.557], [7.241, 6.588, 6.826], [6.049, 8.511, 4.912], [10.046, 5.43, 5.8], [4.703, 6.49, 8.844], [4.132, 3.006, 2.217], [6.156, 4.326, 8.141], [0.545, 10.184, 0.272], [2.555, 1.959, 4.183], [7.632, 3.734, 6.008], [8.219, 0.208, 3.814], [6.063, 5.224, 4.076], [9.696, 3.087, 7.333], [7.48, 3.064, 3.248], [7.927, 7.729, 10.212], [4.861, 2.395, 6.631], [5.144, 10.172, 8.073], [6.07, 4.637, 1.029], [10.032, 3.137, 4.27], [8.415, 5.39, 1.918], [0.123, 6.429, 2.92], [0.337, 5.33, 0.304], [1.582, 3.174, 6.095], [3.455, 7.676, 4.37], [7.05, 2.053, 8.326], [6.743, 7.326, 2.327], [0.766, 8.643, 4.464], [2.942, 4.788, 4.277], [2.517, 7.302, 9.595], [1.337, 2.497, 0.215], [6.804, 2.349, 0.734], [9.978, 0.915, 2.585], [9.92, 0.033, 8.075], [0.093, 7.87, 10.021], [4.899, 6.214, 6.155], [4.185, 10.119, 3.018], [7.799, 9.348, 8.055], [2.098, 8.369, 1.809], [1.398, 4.194, 8.249], [4.73, 8.011, 0.786], [8.509, 0.687, 0.422], [2.364, 6.333, 6.794], [9.746, 6.546, 7.908], [8.336, 4.61, 9.464], [5.395, 2.064, 4.44], [3.408, 8.776, 7.315], [4.163, 6.008, 2.122], [6.647, 0.66, 5.988], [3.117, 4.748, 0.401]]}}, "run_times": ["melt and quench on the learned potential PET-MAD-S 1.6 (with VASP's single points, to correct its pressure), 6 runs (99 to 101 atoms): 6,334 to 6,759 s each on 4 vCPUs (AMD EPYC).", "r²SCAN+rVV10 relaxation in VASP, 6 runs (99 to 101 atoms): 182 to 498 s each on 16 vCPUs (AMD EPYC, Intel Xeon).", "r²SCAN response to a field in VASP, 4 runs (99 to 101 atoms): 392 to 1,128 s each on 16 vCPUs (AMD EPYC, Intel Xeon).", "r²SCAN+rVV10 force constants in VASP, 4 runs (99 to 101 atoms): 456 to 737 s each on 16 vCPUs (AMD EPYC).", "r²SCAN+rVV10 elastic constants in VASP, 6 runs (99 to 101 atoms): 536 to 872 s each on 16 vCPUs (AMD EPYC, Intel Xeon).", "HSE06 levels in VASP, 4 runs (99 to 101 atoms): 112 to 227 s each on 16 vCPUs (AMD EPYC).", "r²SCAN optical spectrum in VASP, 4 runs (99 to 101 atoms): 322 to 977 s each on 16 vCPUs (AMD EPYC, Intel Xeon)."]}